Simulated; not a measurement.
{"material": "amorphous Al₂Ba₂O₅ on GaN", "family": "amorphous insulators on GaN and silicon carbide", "design": {"channel": "GaN", "host": "Al", "guest": "Ba", "share": 0.5, "nitrogen": 0}, "what": "one periodic stack of amorphous Al₂Ba₂O₅ and GaN(0001), with two interfaces", "formula": "Al24Ba24Ga120H18N120O69", "method": "Quenched from the melt with the learned potential PET-MAD, and partly relaxed in r²SCAN with the channel's inner planes held. The barriers use this stack's line-up, HSE06 edges for the channel, and dielectric-dependent PBE0 edges for the vibrating glass. The channel is two mirrored halves, whose backs are capped with hydrogen and face each other across a gap.", "check_against_measurements": {"summary": "Barriers for holes were compared with 18 photoemission values from three groups, mostly of simple oxides on GaN. A change of insulator within one group's values was 0.63 eV off, against 1.03 eV for predicting no change, but among the metal oxides alone it was hardly better than predicting no change. Barriers for electrons failed the same check (1.6 eV off, no better than no change), and oxynitrides, the interface's own dipole and the other properties are unchecked.", "properties": {"barrier for holes": {"bar": "missed, with an error in a change of 0.63 eV, where 0.5 was allowed and predicting no change gives 1.03", "least_change_taken_as_resolved": "0.65 eV"}}, "failed": {"barrier for electrons": "an error in a change of 1.63 eV, against a bar of 0.50 and 1.60 for predicting no change"}}, "known_limit": "Against 12 measured cases on GaN and SiC, ten of this method's conduction edges were within about 0.8 eV, as often high as low. MgO's was about 3 eV too low, and that of an oxide of Al and Ti 1.5 eV too high. So a change in the barrier for electrons between insulators was no better than predicting none.", "caveats": ["By our own rule, a cell is partly crystallised if its cations' strongest Bragg peak is over half a perfect crystal's. Glassy ones have 0.15 to 0.4 of it, and some lie between.", "The hybrid's gaps of these glasses can miss those of real films by about 2 eV either way. Silica's is 9.9 eV against a measured 8.9 (Afanas'ev and Stesmans, 2000), and MgO's barriers on GaN are 2.3 eV for holes and 0.1 for electrons, against a measured 1.2 and 2.8 (Supardan and colleagues, 2019)."], "against_photoemission": "This very pair wasn't compared. In the check's Al₂O₃ on GaN, the insulator's conduction edge over the channel's valence edge is 0.13 eV above the median of 3 series of measurements (whose values span 0.8 eV), and the barrier for holes is within 0.1 eV of the median of 2 series of measurements (whose values span 0.8 eV). In the check's Al₀.₆₄Ti₀.₃₆O₁.₆₈ on GaN, the insulator's conduction edge over the channel's valence edge is 1.55 eV above one group's measured value, and the barrier for holes is 0.66 eV above one group's measured value. This design may miss by another amount.", "quench_ps": 13.8, "partly_crystallised": false, "strongest_bragg_peak_of_the_cations": 0.168, "barriers_ev": {"electrons": 1.569, "holes": 0.832}, "r2scan_gap_at_one_k_point_ev": 2.081, "largest_force_left_ev_angstrom": 0.061, "structure_from_learned_potential": {"lattice_angstrom": [[9.567, 5.524, 0.0], [-9.567, 5.524, 0.0], [0.0, 0.0, 50.864]], "sites_fractional": [["Ga", 0.0029, 0.5035, 0.5505], ["Ga", 0.1696, 0.8402, 0.5531], ["Ga", 0.9986, 0.0025, 0.5539], ["Ga", 0.1663, 0.3354, 0.5517], ["Ga", 0.3341, 0.6681, 0.5488], ["Ga", 0.3362, 0.1704, 0.5508], ["Ga", 0.5003, 0.5044, 0.5493], ["Ga", 0.6698, 0.8383, 0.5491], ["Ga", 0.5013, 0.0046, 0.5495], ["Ga", 0.6697, 0.3382, 0.5488], ["Ga", 0.8353, 0.6697, 0.5527], ["Ga", 0.8347, 0.1723, 0.552], ["N", 0.1695, 0.6735, 0.5392], ["N", 0.3345, 0.0042, 0.5384], ["N", 0.1674, 0.1674, 0.5402], ["N", 0.3332, 0.5016, 0.5376], ["N", 0.5012, 0.8371, 0.538], ["N", 0.5009, 0.3371, 0.5382], ["N", 0.669, 0.6703, 0.5391], ["N", 0.8356, 0.0054, 0.5384], ["N", 0.6677, 0.1701, 0.5386], ["N", 0.8358, 0.5047, 0.5379], ["N", 0.0015, 0.8372, 0.5404], ["N", 0.0009, 0.3355, 0.5388], ["Ga", 0.1666, 0.668, 0.5005], ["Ga", 0.3328, 0.0001, 0.5003], ["Ga", 0.1661, 0.1662, 0.5011], ["Ga", 0.3328, 0.4995, 0.4997], ["Ga", 0.5003, 0.8338, 0.4997], ["Ga", 0.4997, 0.3332, 0.4999], ["Ga", 0.6678, 0.6671, 0.5003], ["Ga", 0.8347, 0.0014, 0.5005], ["Ga", 0.6675, 0.167, 0.5001], ["Ga", 0.8341, 0.5013, 0.5001], ["Ga", 0.0003, 0.8342, 0.5015], ["Ga", 1.0, 0.3333, 0.5005], ["N", 0.0, 0.5, 0.488], ["N", 0.1667, 0.8333, 0.488], ["N", 0.0, 0.0, 0.488], ["N", 0.1667, 0.3333, 0.488], ["N", 0.3333, 0.6667, 0.488], ["N", 0.3333, 0.1667, 0.488], ["N", 0.5, 0.5, 0.488], ["N", 0.6667, 0.8333, 0.488], ["N", 0.5, 0.0, 0.488], ["N", 0.6667, 0.3333, 0.488], ["N", 0.8333, 0.6667, 0.488], ["N", 0.8333, 0.1667, 0.488], ["Ga", 0.0, 0.5, 0.4495], ["Ga", 0.1667, 0.8333, 0.4495], ["Ga", 0.0, 0.0, 0.4495], ["Ga", 0.1667, 0.3333, 0.4495], ["Ga", 0.3333, 0.6667, 0.4495], ["Ga", 0.3333, 0.1667, 0.4495], ["Ga", 0.5, 0.5, 0.4495], ["Ga", 0.6667, 0.8333, 0.4495], ["Ga", 0.5, 0.0, 0.4495], ["Ga", 0.6667, 0.3333, 0.4495], ["Ga", 0.8333, 0.6667, 0.4495], ["Ga", 0.8333, 0.1667, 0.4495], ["N", 0.1667, 0.6667, 0.4369], ["N", 0.3333, 1.0, 0.4369], ["N", 0.1667, 0.1667, 0.4369], ["N", 0.3333, 0.5, 0.4369], ["N", 0.5, 0.8333, 0.4369], ["N", 0.5, 0.3333, 0.4369], ["N", 0.6667, 0.6667, 0.4369], ["N", 0.8333, 1.0, 0.4369], ["N", 0.6667, 0.1667, 0.4369], ["N", 0.8333, 0.5, 0.4369], ["N", 0.0, 0.8333, 0.4369], ["N", 1.0, 0.3333, 0.4369], ["Ga", 0.1667, 0.6667, 0.3984], ["Ga", 0.3333, 1.0, 0.3984], ["Ga", 0.1667, 0.1667, 0.3984], ["Ga", 0.3333, 0.5, 0.3984], ["Ga", 0.5, 0.8333, 0.3984], ["Ga", 0.5, 0.3333, 0.3984], ["Ga", 0.6667, 0.6667, 0.3984], ["Ga", 0.8333, 1.0, 0.3984], ["Ga", 0.6667, 0.1667, 0.3984], ["Ga", 0.8333, 0.5, 0.3984], ["Ga", 0.0, 0.8333, 0.3984], ["Ga", 1.0, 0.3333, 0.3984], ["N", 0.0, 0.5, 0.3859], ["N", 0.1667, 0.8333, 0.3859], ["N", 0.0, 0.0, 0.3859], ["N", 0.1667, 0.3333, 0.3859], ["N", 0.3333, 0.6667, 0.3859], ["N", 0.3333, 0.1667, 0.3859], ["N", 0.5, 0.5, 0.3859], ["N", 0.6667, 0.8333, 0.3859], ["N", 0.5, 0.0, 0.3859], ["N", 0.6667, 0.3333, 0.3859], ["N", 0.8333, 0.6667, 0.3859], ["N", 0.8333, 0.1667, 0.3859], ["Ga", 0.0, 0.5, 0.3474], ["Ga", 0.1667, 0.8333, 0.3474], ["Ga", 0.0, 0.0, 0.3474], ["Ga", 0.1667, 0.3333, 0.3474], ["Ga", 0.3333, 0.6667, 0.3474], ["Ga", 0.3333, 0.1667, 0.3474], ["Ga", 0.5, 0.5, 0.3474], ["Ga", 0.6667, 0.8333, 0.3474], ["Ga", 0.5, 0.0, 0.3474], ["Ga", 0.6667, 0.3333, 0.3474], ["Ga", 0.8333, 0.6667, 0.3474], ["Ga", 0.8333, 0.1667, 0.3474], ["N", 0.1667, 0.6667, 0.3348], ["N", 0.3333, 1.0, 0.3348], ["N", 0.1667, 0.1667, 0.3348], ["N", 0.3333, 0.5, 0.3348], ["N", 0.5, 0.8333, 0.3348], ["N", 0.5, 0.3333, 0.3348], ["N", 0.6667, 0.6667, 0.3348], ["N", 0.8333, 1.0, 0.3348], ["N", 0.6667, 0.1667, 0.3348], ["N", 0.8333, 0.5, 0.3348], ["N", 0.0, 0.8333, 0.3348], ["N", 1.0, 0.3333, 0.3348], ["H", 0.3333, 1.0, 0.3147], ["H", 0.1667, 0.1667, 0.3147], ["H", 0.3333, 0.5, 0.3147], ["H", 0.5, 0.8333, 0.3147], ["H", 0.6667, 0.6667, 0.3147], ["H", 0.6667, 0.1667, 0.3147], ["H", 0.8333, 0.5, 0.3147], ["H", 0.0, 0.8333, 0.3147], ["H", 1.0, 0.3333, 0.3147], ["Ga", 0.0015, 0.5009, 0.0011], ["Ga", 0.1667, 0.8333, 0.9987], ["Ga", 0.9987, 0.9984, 0.9988], ["Ga", 0.1661, 0.335, 0.0004], ["Ga", 0.334, 0.6671, 0.9982], ["Ga", 0.3336, 0.1667, 0.9986], ["Ga", 0.4986, 0.4977, 0.9998], ["Ga", 0.6646, 0.8316, 0.9988], ["Ga", 0.503, 0.0004, 0.0008], ["Ga", 0.6653, 0.3302, 0.0002], ["Ga", 0.8338, 0.6656, 0.0034], ["Ga", 0.836, 0.1672, 0.0021], ["N", 0.1679, 0.6679, 0.0118], ["N", 0.3333, 1.0, 0.0125], ["N", 0.1656, 0.1664, 0.0111], ["N", 0.3328, 0.5005, 0.0128], ["N", 0.4999, 0.8315, 0.012], ["N", 0.499, 0.331, 0.0124], ["N", 0.6645, 0.665, 0.0127], ["N", 0.8323, 0.997, 0.0127], ["N", 0.668, 0.1668, 0.0132], ["N", 0.8337, 0.4978, 0.0133], ["N", 0.0027, 0.8342, 0.0129], ["N", 0.0026, 0.3366, 0.0137], ["Ga", 0.1676, 0.6675, 0.0505], ["Ga", 0.3332, 0.0001, 0.0506], ["Ga", 0.1667, 0.1665, 0.0503], ["Ga", 0.3333, 0.5005, 0.0508], ["Ga", 0.5, 0.8326, 0.0506], ["Ga", 0.4995, 0.3329, 0.0507], ["Ga", 0.6655, 0.6665, 0.0511], ["Ga", 0.8332, 0.9988, 0.0508], ["Ga", 0.6666, 0.1667, 0.0513], ["Ga", 0.8334, 0.4991, 0.0515], ["Ga", 0.0016, 0.8344, 0.0511], ["Ga", 0.0009, 0.3341, 0.0516], ["N", 0.0, 0.5, 0.0636], ["N", 0.1667, 0.8333, 0.0636], ["N", 0.0, 0.0, 0.0636], ["N", 0.1667, 0.3333, 0.0636], ["N", 0.3333, 0.6667, 0.0636], ["N", 0.3333, 0.1667, 0.0636], ["N", 0.5, 0.5, 0.0636], ["N", 0.6667, 0.8333, 0.0636], ["N", 0.5, 0.0, 0.0636], ["N", 0.6667, 0.3333, 0.0636], ["N", 0.8333, 0.6667, 0.0636], ["N", 0.8333, 0.1667, 0.0636], ["Ga", 0.0, 0.5, 0.1021], ["Ga", 0.1667, 0.8333, 0.1021], ["Ga", 0.0, 0.0, 0.1021], ["Ga", 0.1667, 0.3333, 0.1021], ["Ga", 0.3333, 0.6667, 0.1021], ["Ga", 0.3333, 0.1667, 0.1021], ["Ga", 0.5, 0.5, 0.1021], ["Ga", 0.6667, 0.8333, 0.1021], ["Ga", 0.5, 0.0, 0.1021], ["Ga", 0.6667, 0.3333, 0.1021], ["Ga", 0.8333, 0.6667, 0.1021], ["Ga", 0.8333, 0.1667, 0.1021], ["N", 0.1667, 0.6667, 0.1147], ["N", 0.3333, 1.0, 0.1147], ["N", 0.1667, 0.1667, 0.1147], ["N", 0.3333, 0.5, 0.1147], ["N", 0.5, 0.8333, 0.1147], ["N", 0.5, 0.3333, 0.1147], ["N", 0.6667, 0.6667, 0.1147], ["N", 0.8333, 1.0, 0.1147], ["N", 0.6667, 0.1667, 0.1147], ["N", 0.8333, 0.5, 0.1147], ["N", 0.0, 0.8333, 0.1147], ["N", 1.0, 0.3333, 0.1147], ["Ga", 0.1667, 0.6667, 0.1532], ["Ga", 0.3333, 1.0, 0.1532], ["Ga", 0.1667, 0.1667, 0.1532], ["Ga", 0.3333, 0.5, 0.1532], ["Ga", 0.5, 0.8333, 0.1532], ["Ga", 0.5, 0.3333, 0.1532], ["Ga", 0.6667, 0.6667, 0.1532], ["Ga", 0.8333, 1.0, 0.1532], ["Ga", 0.6667, 0.1667, 0.1532], ["Ga", 0.8333, 0.5, 0.1532], ["Ga", 0.0, 0.8333, 0.1532], ["Ga", 1.0, 0.3333, 0.1532], ["N", 0.0, 0.5, 0.1658], ["N", 0.1667, 0.8333, 0.1658], ["N", 0.0, 0.0, 0.1658], ["N", 0.1667, 0.3333, 0.1658], ["N", 0.3333, 0.6667, 0.1658], ["N", 0.3333, 0.1667, 0.1658], ["N", 0.5, 0.5, 0.1658], ["N", 0.6667, 0.8333, 0.1658], ["N", 0.5, 0.0, 0.1658], ["N", 0.6667, 0.3333, 0.1658], ["N", 0.8333, 0.6667, 0.1658], ["N", 0.8333, 0.1667, 0.1658], ["Ga", 0.0, 0.5, 0.2042], ["Ga", 0.1667, 0.8333, 0.2042], ["Ga", 0.0, 0.0, 0.2042], ["Ga", 0.1667, 0.3333, 0.2042], ["Ga", 0.3333, 0.6667, 0.2042], ["Ga", 0.3333, 0.1667, 0.2042], ["Ga", 0.5, 0.5, 0.2042], ["Ga", 0.6667, 0.8333, 0.2042], ["Ga", 0.5, 0.0, 0.2042], ["Ga", 0.6667, 0.3333, 0.2042], ["Ga", 0.8333, 0.6667, 0.2042], ["Ga", 0.8333, 0.1667, 0.2042], ["N", 0.1667, 0.6667, 0.2168], ["N", 0.3333, 1.0, 0.2168], ["N", 0.1667, 0.1667, 0.2168], ["N", 0.3333, 0.5, 0.2168], ["N", 0.5, 0.8333, 0.2168], ["N", 0.5, 0.3333, 0.2168], ["N", 0.6667, 0.6667, 0.2168], ["N", 0.8333, 1.0, 0.2168], ["N", 0.6667, 0.1667, 0.2168], ["N", 0.8333, 0.5, 0.2168], ["N", 0.0, 0.8333, 0.2168], ["N", 1.0, 0.3333, 0.2168], ["H", 0.3333, 1.0, 0.2369], ["H", 0.1667, 0.1667, 0.2369], ["H", 0.3333, 0.5, 0.2369], ["H", 0.5, 0.8333, 0.2369], ["H", 0.6667, 0.6667, 0.2369], ["H", 0.6667, 0.1667, 0.2369], ["H", 0.8333, 0.5, 0.2369], ["H", 0.0, 0.8333, 0.2369], ["H", 1.0, 0.3333, 0.2369], ["Ba", 0.723, 0.2978, 0.7198], ["O", 0.8968, 0.0076, 0.7423], ["O", 0.3473, 0.4938, 0.9177], ["O", 0.6615, 0.8565, 0.5861], ["Al", 0.847, 0.6185, 0.7671], ["Al", 0.5149, 0.4005, 0.7769], ["O", 0.9548, 0.3131, 0.9184], ["O", 0.5022, 0.0075, 0.9647], ["Ba", 0.909, 0.1795, 0.7747], ["O", 0.479, 0.4831, 0.5863], ["O", 0.7146, 0.6151, 0.8775], ["O", 0.9494, 0.3228, 0.7338], ["Ba", 0.4387, 0.3671, 0.6742], ["O", 0.851, 0.4655, 0.6311], ["Al", 0.4487, 0.0127, 0.8914], ["O", 0.2733, 0.7963, 0.7569], ["O", 0.791, 0.0046, 0.6327], ["O", 0.3974, 0.7586, 0.8012], ["O", 0.9663, 0.0057, 0.589], ["Al", 0.9946, 0.3362, 0.9512], ["O", 0.8233, 0.644, 0.5883], ["O", 0.3292, 0.6471, 0.9622], ["O", 0.5058, 0.8882, 0.8924], ["O", 0.8763, 0.795, 0.7106], ["Ba", 0.5093, 0.3367, 0.929], ["O", 0.4799, 0.7128, 0.7497], ["O", 0.3075, 0.5043, 0.7125], ["Al", 0.8375, 0.5001, 0.598], ["O", 0.5632, 0.0047, 0.7627], ["Al", 0.4372, 0.0167, 0.6692], ["Ba", 0.8462, 0.3802, 0.8832], ["O", 0.3649, 0.9913, 0.8612], ["O", 0.4899, 0.8308, 0.6307], ["O", 0.594, 0.1866, 0.8922], ["Ba", 0.1008, 0.5861, 0.7248], ["O", 0.3839, 0.0288, 0.6356], ["Ba", 0.5621, 0.7013, 0.9067], ["Al", 0.3495, 0.9987, 0.954], ["O", 0.7807, 0.4078, 0.8359], ["O", 0.4655, 0.4781, 0.9644], ["O", 0.4846, 0.9832, 0.5868], ["O", 0.8397, 0.5527, 0.7351], ["O", 0.8174, 0.1578, 0.5879], ["Ba", 0.1704, 0.815, 0.7981], ["Al", 0.3266, 0.494, 0.9514], ["Al", 0.8763, 0.4081, 0.808], ["O", 0.1646, 0.2005, 0.6699], ["O", 0.6312, 0.7767, 0.6695], ["Al", 0.6374, 0.9114, 0.6517], ["O", 0.9636, 0.8018, 0.766], ["O", 0.6758, 0.5594, 0.7766], ["O", 0.3658, 0.6705, 0.5857], ["O", 0.0476, 0.5351, 0.6728], ["O", 0.1579, 0.3591, 0.9633], ["O", 0.7999, 0.5172, 0.9204], ["Al", 0.9712, 0.9023, 0.7383], ["Ba", 0.6982, 0.0592, 0.9325], ["Ba", 0.152, 0.6833, 0.623], ["Ba", 0.6777, 0.206, 0.6291], ["Al", 0.7644, 0.6138, 0.7109], ["O", 0.2016, 0.8766, 0.5887], ["Ba", 0.0717, 0.2645, 0.6332], ["O", 0.9784, 0.9623, 0.9633], ["O", 0.6808, 0.8247, 0.9625], ["Ba", 0.1044, 0.9433, 0.6759], ["O", 0.4539, 0.07, 0.8076], ["O", 0.6704, 0.3576, 0.5857], ["Ba", 0.7304, 0.6008, 0.828], ["O", 0.3825, 0.1801, 0.5877], ["O", 0.9905, 0.5127, 0.5858], ["Al", 0.3382, 0.5053, 0.5997], ["Al", 0.3521, 0.0175, 0.602], ["O", 0.5287, 0.2569, 0.763], ["Ba", 0.4889, 0.2389, 0.8442], ["Al", 0.4355, 0.8197, 0.7682], ["Al", 0.8176, 0.0072, 0.5989], ["O", 0.1879, 0.3652, 0.5867], ["O", 0.8283, 0.8008, 0.92], ["Al", 0.8463, 0.672, 0.9016], ["O", 0.1376, 0.0133, 0.726], ["O", 0.3346, 0.1454, 0.9623], ["Al", 0.8309, 0.507, 0.9537], ["O", 0.7471, 0.2567, 0.7905], ["O", 0.6061, 0.0281, 0.6699], ["Ba", 0.5206, 0.929, 0.8372], ["O", 0.0258, 0.7492, 0.8971], ["O", 0.3054, 0.8677, 0.6844], ["O", 0.4727, 0.1659, 0.6875], ["O", 0.3099, 0.5016, 0.6328], ["Ba", 0.6778, 0.8735, 0.7168], ["O", 0.6832, 0.3554, 0.9644], ["O", 0.4656, 0.4004, 0.8105], ["Ba", 0.1022, 0.9908, 0.9191], ["Al", 0.5132, 0.3521, 0.5991], ["Ba", 0.3437, 0.6534, 0.6731], ["Al", 0.8259, 0.8094, 0.9542], ["Ba", 0.1221, 0.2425, 0.7175], ["O", 0.9264, 0.5723, 0.7923], ["Al", 0.91, 0.5574, 0.6621], ["O", 0.8355, 0.661, 0.9663], ["O", 0.971, 0.7258, 0.6488], ["Ba", 0.194, 0.6897, 0.9233], ["Ba", 0.7296, 0.6792, 0.6342], ["Ba", 0.3593, 0.0291, 0.7312], ["O", 0.7666, 0.5171, 0.6831], ["Al", 0.4444, 0.5519, 0.7351], ["O", 0.3437, 0.9935, 0.9192], ["O", 0.9818, 0.491, 0.9627], ["O", 0.865, 0.1898, 0.9671], ["O", 0.5913, 0.5745, 0.7167], ["Al", 0.5002, 0.8363, 0.5975], ["O", 0.0277, 0.3925, 0.8085], ["O", 0.3852, 0.4166, 0.7586], ["Al", 0.572, 0.1485, 0.7821], ["O", 0.5538, 0.3856, 0.6312], ["O", 0.1923, 0.8465, 0.9625], ["Ba", 0.2888, 0.4938, 0.7997]]}, "structure_after_r2scan": {"lattice_angstrom": [[9.567, 5.524, 0.0], [-9.567, 5.524, 0.0], [0.0, 0.0, 50.864]], "sites_fractional": [["Ga", 0.0031, 0.5023, 0.5509], ["Ga", 0.1672, 0.8362, 0.5531], ["Ga", 0.9982, 0.0001, 0.5541], ["Ga", 0.1642, 0.333, 0.5529], ["Ga", 0.3337, 0.6656, 0.5497], ["Ga", 0.3353, 0.1678, 0.5507], ["Ga", 0.4986, 0.502, 0.5499], ["Ga", 0.6702, 0.837, 0.5498], ["Ga", 0.5001, 0.0011, 0.5499], ["Ga", 0.6687, 0.3363, 0.5488], ["Ga", 0.834, 0.6675, 0.5535], ["Ga", 0.8342, 0.1699, 0.5521], ["N", 0.1701, 0.6715, 0.5393], ["N", 0.3337, 0.0015, 0.5385], ["N", 0.1669, 0.1664, 0.5404], ["N", 0.3318, 0.4992, 0.5381], ["N", 0.5009, 0.8343, 0.5384], ["N", 0.5, 0.3355, 0.5383], ["N", 0.6678, 0.6681, 0.5395], ["N", 0.8351, 0.0034, 0.5385], ["N", 0.6663, 0.1676, 0.5388], ["N", 0.8353, 0.5033, 0.5381], ["N", 0.9999, 0.8342, 0.5404], ["N", 0.0003, 0.3341, 0.539], ["Ga", 0.1669, 0.6678, 0.5007], ["Ga", 0.3327, 0.9997, 0.5004], ["Ga", 0.1659, 0.1664, 0.5014], ["Ga", 0.3324, 0.4992, 0.5002], ["Ga", 0.5002, 0.8334, 0.5001], ["Ga", 0.4996, 0.3333, 0.5], ["Ga", 0.6677, 0.6669, 0.5007], ["Ga", 0.8345, 0.0011, 0.5006], ["Ga", 0.6673, 0.1666, 0.5003], ["Ga", 0.8343, 0.5015, 0.5003], ["Ga", 0.9998, 0.8336, 0.5016], ["Ga", 0.0001, 0.3333, 0.5008], ["N", 0.0, 0.5, 0.488], ["N", 0.1667, 0.8333, 0.488], ["N", 0.0, 0.0, 0.488], ["N", 0.1667, 0.3333, 0.488], ["N", 0.3333, 0.6667, 0.488], ["N", 0.3333, 0.1667, 0.488], ["N", 0.5, 0.5, 0.488], ["N", 0.6667, 0.8333, 0.488], ["N", 0.5, 0.0, 0.488], ["N", 0.6667, 0.3333, 0.488], ["N", 0.8333, 0.6667, 0.488], ["N", 0.8333, 0.1667, 0.488], ["Ga", 0.0, 0.5, 0.4495], ["Ga", 0.1667, 0.8333, 0.4495], ["Ga", 0.0, 0.0, 0.4495], ["Ga", 0.1667, 0.3333, 0.4495], ["Ga", 0.3333, 0.6667, 0.4495], ["Ga", 0.3333, 0.1667, 0.4495], ["Ga", 0.5, 0.5, 0.4495], ["Ga", 0.6667, 0.8333, 0.4495], ["Ga", 0.5, 0.0, 0.4495], ["Ga", 0.6667, 0.3333, 0.4495], ["Ga", 0.8333, 0.6667, 0.4495], ["Ga", 0.8333, 0.1667, 0.4495], ["N", 0.1667, 0.6667, 0.4369], ["N", 0.3333, 1.0, 0.4369], ["N", 0.1667, 0.1667, 0.4369], ["N", 0.3333, 0.5, 0.4369], ["N", 0.5, 0.8333, 0.4369], ["N", 0.5, 0.3333, 0.4369], ["N", 0.6667, 0.6667, 0.4369], ["N", 0.8333, 1.0, 0.4369], ["N", 0.6667, 0.1667, 0.4369], ["N", 0.8333, 0.5, 0.4369], ["N", 0.0, 0.8333, 0.4369], ["N", 1.0, 0.3333, 0.4369], ["Ga", 0.1667, 0.6667, 0.3984], ["Ga", 0.3333, 1.0, 0.3984], ["Ga", 0.1667, 0.1667, 0.3984], ["Ga", 0.3333, 0.5, 0.3984], ["Ga", 0.5, 0.8333, 0.3984], ["Ga", 0.5, 0.3333, 0.3984], ["Ga", 0.6667, 0.6667, 0.3984], ["Ga", 0.8333, 1.0, 0.3984], ["Ga", 0.6667, 0.1667, 0.3984], ["Ga", 0.8333, 0.5, 0.3984], ["Ga", 0.0, 0.8333, 0.3984], ["Ga", 1.0, 0.3333, 0.3984], ["N", 0.0, 0.5, 0.3859], ["N", 0.1667, 0.8333, 0.3859], ["N", 0.0, 0.0, 0.3859], ["N", 0.1667, 0.3333, 0.3859], ["N", 0.3333, 0.6667, 0.3859], ["N", 0.3333, 0.1667, 0.3859], ["N", 0.5, 0.5, 0.3859], ["N", 0.6667, 0.8333, 0.3859], ["N", 0.5, 0.0, 0.3859], ["N", 0.6667, 0.3333, 0.3859], ["N", 0.8333, 0.6667, 0.3859], ["N", 0.8333, 0.1667, 0.3859], ["Ga", 0.0, 0.5, 0.3474], ["Ga", 0.1667, 0.8333, 0.3474], ["Ga", 0.0, 0.0, 0.3474], ["Ga", 0.1667, 0.3333, 0.3474], ["Ga", 0.3333, 0.6667, 0.3474], ["Ga", 0.3333, 0.1667, 0.3474], ["Ga", 0.5, 0.5, 0.3474], ["Ga", 0.6667, 0.8333, 0.3474], ["Ga", 0.5, 0.0, 0.3474], ["Ga", 0.6667, 0.3333, 0.3474], ["Ga", 0.8333, 0.6667, 0.3474], ["Ga", 0.8333, 0.1667, 0.3474], ["N", 0.1667, 0.6667, 0.3348], ["N", 0.3333, 1.0, 0.3348], ["N", 0.1667, 0.1667, 0.3348], ["N", 0.3333, 0.5, 0.3348], ["N", 0.5, 0.8333, 0.3348], ["N", 0.5, 0.3333, 0.3348], ["N", 0.6667, 0.6667, 0.3348], ["N", 0.8333, 1.0, 0.3348], ["N", 0.6667, 0.1667, 0.3348], ["N", 0.8333, 0.5, 0.3348], ["N", 0.0, 0.8333, 0.3348], ["N", 1.0, 0.3333, 0.3348], ["H", 0.3333, 1.0, 0.3147], ["H", 0.1667, 0.1667, 0.3147], ["H", 0.3333, 0.5, 0.3147], ["H", 0.5, 0.8333, 0.3147], ["H", 0.6667, 0.6667, 0.3147], ["H", 0.6667, 0.1667, 0.3147], ["H", 0.8333, 0.5, 0.3147], ["H", 0.0, 0.8333, 0.3147], ["H", 1.0, 0.3333, 0.3147], ["Ga", 0.0, 0.4998, 0.0008], ["Ga", 0.1663, 0.832, 0.9992], ["Ga", 0.9981, 0.9973, 0.9988], ["Ga", 0.1648, 0.3339, 0.0008], ["Ga", 0.3337, 0.6646, 0.9976], ["Ga", 0.3327, 0.1658, 0.9991], ["Ga", 0.4979, 0.496, 0.0], ["Ga", 0.6645, 0.8302, 0.999], ["Ga", 0.502, 0.9994, 0.001], ["Ga", 0.6646, 0.3298, 0.0002], ["Ga", 0.8334, 0.6649, 0.0033], ["Ga", 0.8345, 0.1659, 0.0022], ["N", 0.1678, 0.6658, 0.0116], ["N", 0.3328, 0.999, 0.0128], ["N", 0.1646, 0.1655, 0.0114], ["N", 0.3322, 0.4994, 0.0129], ["N", 0.4989, 0.8298, 0.0118], ["N", 0.4986, 0.3299, 0.0127], ["N", 0.6643, 0.6638, 0.0128], ["N", 0.832, 0.9964, 0.0128], ["N", 0.667, 0.1661, 0.0133], ["N", 0.8335, 0.4974, 0.0133], ["N", 0.0022, 0.8334, 0.013], ["N", 0.0012, 0.3358, 0.0137], ["Ga", 0.1676, 0.667, 0.0504], ["Ga", 0.3332, 0.0, 0.0508], ["Ga", 0.1665, 0.1663, 0.0504], ["Ga", 0.3333, 0.5005, 0.0508], ["Ga", 0.4997, 0.8323, 0.0504], ["Ga", 0.4996, 0.3328, 0.0508], ["Ga", 0.6654, 0.6664, 0.0511], ["Ga", 0.8331, 0.9988, 0.0509], ["Ga", 0.6664, 0.1667, 0.0513], ["Ga", 0.8334, 0.4991, 0.0515], ["Ga", 0.0015, 0.8343, 0.0511], ["Ga", 0.0006, 0.3341, 0.0516], ["N", 0.0, 0.5, 0.0636], ["N", 0.1667, 0.8333, 0.0636], ["N", 0.0, 0.0, 0.0636], ["N", 0.1667, 0.3333, 0.0636], ["N", 0.3333, 0.6667, 0.0636], ["N", 0.3333, 0.1667, 0.0636], ["N", 0.5, 0.5, 0.0636], ["N", 0.6667, 0.8333, 0.0636], ["N", 0.5, 0.0, 0.0636], ["N", 0.6667, 0.3333, 0.0636], ["N", 0.8333, 0.6667, 0.0636], ["N", 0.8333, 0.1667, 0.0636], ["Ga", 0.0, 0.5, 0.1021], ["Ga", 0.1667, 0.8333, 0.1021], ["Ga", 0.0, 0.0, 0.1021], ["Ga", 0.1667, 0.3333, 0.1021], ["Ga", 0.3333, 0.6667, 0.1021], ["Ga", 0.3333, 0.1667, 0.1021], ["Ga", 0.5, 0.5, 0.1021], ["Ga", 0.6667, 0.8333, 0.1021], ["Ga", 0.5, 0.0, 0.1021], ["Ga", 0.6667, 0.3333, 0.1021], ["Ga", 0.8333, 0.6667, 0.1021], ["Ga", 0.8333, 0.1667, 0.1021], ["N", 0.1667, 0.6667, 0.1147], ["N", 0.3333, 1.0, 0.1147], ["N", 0.1667, 0.1667, 0.1147], ["N", 0.3333, 0.5, 0.1147], ["N", 0.5, 0.8333, 0.1147], ["N", 0.5, 0.3333, 0.1147], ["N", 0.6667, 0.6667, 0.1147], ["N", 0.8333, 1.0, 0.1147], ["N", 0.6667, 0.1667, 0.1147], ["N", 0.8333, 0.5, 0.1147], ["N", 0.0, 0.8333, 0.1147], ["N", 1.0, 0.3333, 0.1147], ["Ga", 0.1667, 0.6667, 0.1532], ["Ga", 0.3333, 1.0, 0.1532], ["Ga", 0.1667, 0.1667, 0.1532], ["Ga", 0.3333, 0.5, 0.1532], ["Ga", 0.5, 0.8333, 0.1532], ["Ga", 0.5, 0.3333, 0.1532], ["Ga", 0.6667, 0.6667, 0.1532], ["Ga", 0.8333, 1.0, 0.1532], ["Ga", 0.6667, 0.1667, 0.1532], ["Ga", 0.8333, 0.5, 0.1532], ["Ga", 0.0, 0.8333, 0.1532], ["Ga", 1.0, 0.3333, 0.1532], ["N", 0.0, 0.5, 0.1658], ["N", 0.1667, 0.8333, 0.1658], ["N", 0.0, 0.0, 0.1658], ["N", 0.1667, 0.3333, 0.1658], ["N", 0.3333, 0.6667, 0.1658], ["N", 0.3333, 0.1667, 0.1658], ["N", 0.5, 0.5, 0.1658], ["N", 0.6667, 0.8333, 0.1658], ["N", 0.5, 0.0, 0.1658], ["N", 0.6667, 0.3333, 0.1658], ["N", 0.8333, 0.6667, 0.1658], ["N", 0.8333, 0.1667, 0.1658], ["Ga", 0.0, 0.5, 0.2042], ["Ga", 0.1667, 0.8333, 0.2042], ["Ga", 0.0, 0.0, 0.2042], ["Ga", 0.1667, 0.3333, 0.2042], ["Ga", 0.3333, 0.6667, 0.2042], ["Ga", 0.3333, 0.1667, 0.2042], ["Ga", 0.5, 0.5, 0.2042], ["Ga", 0.6667, 0.8333, 0.2042], ["Ga", 0.5, 0.0, 0.2042], ["Ga", 0.6667, 0.3333, 0.2042], ["Ga", 0.8333, 0.6667, 0.2042], ["Ga", 0.8333, 0.1667, 0.2042], ["N", 0.1667, 0.6667, 0.2168], ["N", 0.3333, 1.0, 0.2168], ["N", 0.1667, 0.1667, 0.2168], ["N", 0.3333, 0.5, 0.2168], ["N", 0.5, 0.8333, 0.2168], ["N", 0.5, 0.3333, 0.2168], ["N", 0.6667, 0.6667, 0.2168], ["N", 0.8333, 1.0, 0.2168], ["N", 0.6667, 0.1667, 0.2168], ["N", 0.8333, 0.5, 0.2168], ["N", 0.0, 0.8333, 0.2168], ["N", 1.0, 0.3333, 0.2168], ["H", 0.3333, 1.0, 0.2369], ["H", 0.1667, 0.1667, 0.2369], ["H", 0.3333, 0.5, 0.2369], ["H", 0.5, 0.8333, 0.2369], ["H", 0.6667, 0.6667, 0.2369], ["H", 0.6667, 0.1667, 0.2369], ["H", 0.8333, 0.5, 0.2369], ["H", 0.0, 0.8333, 0.2369], ["H", 1.0, 0.3333, 0.2369], ["Ba", 0.7035, 0.2512, 0.7133], ["O", 0.8986, 0.9621, 0.7475], ["O", 0.3477, 0.4703, 0.9179], ["O", 0.6637, 0.8562, 0.5868], ["Al", 0.8304, 0.559, 0.7655], ["Al", 0.5005, 0.3531, 0.7759], ["O", 0.9545, 0.3055, 0.9185], ["O", 0.5002, 0.0066, 0.9649], ["Ba", 0.8603, 0.1222, 0.7755], ["O", 0.4732, 0.4753, 0.5868], ["O", 0.7204, 0.6237, 0.8756], ["O", 0.9182, 0.2603, 0.733], ["Ba", 0.4175, 0.336, 0.674], ["O", 0.8418, 0.4466, 0.6303], ["Al", 0.443, 0.0015, 0.8926], ["O", 0.2635, 0.7391, 0.7559], ["O", 0.7939, 0.0112, 0.6334], ["O", 0.3791, 0.702, 0.8021], ["O", 0.9659, 0.9984, 0.589], ["Al", 0.9908, 0.3323, 0.9512], ["O", 0.8186, 0.6388, 0.5892], ["O", 0.3304, 0.6403, 0.9616], ["O", 0.4849, 0.8657, 0.8953], ["O", 0.8626, 0.754, 0.712], ["Ba", 0.5028, 0.3259, 0.9287], ["O", 0.4832, 0.6733, 0.7509], ["O", 0.2907, 0.4718, 0.7141], ["Al", 0.8381, 0.4962, 0.598], ["O", 0.5529, 0.955, 0.7648], ["Al", 0.426, 0.9977, 0.6677], ["Ba", 0.8412, 0.3736, 0.8846], ["O", 0.3589, 0.9746, 0.8625], ["O", 0.4953, 0.8281, 0.6318], ["O", 0.5937, 0.1703, 0.8934], ["Ba", 0.0774, 0.5272, 0.7251], ["O", 0.374, 0.0158, 0.6349], ["Ba", 0.5571, 0.6884, 0.907], ["Al", 0.3466, 0.9972, 0.9544], ["O", 0.7868, 0.4007, 0.8374], ["O", 0.4638, 0.4715, 0.9649], ["O", 0.4809, 0.9753, 0.5872], ["O", 0.8167, 0.4991, 0.733], ["O", 0.8177, 0.1541, 0.5879], ["Ba", 0.1521, 0.7597, 0.7968], ["Al", 0.3243, 0.4838, 0.9512], ["Al", 0.8549, 0.3574, 0.8099], ["O", 0.1447, 0.1817, 0.6733], ["O", 0.6412, 0.7814, 0.671], ["Al", 0.6428, 0.9129, 0.6527], ["O", 0.9525, 0.7416, 0.7656], ["O", 0.6627, 0.5094, 0.7758], ["O", 0.3662, 0.6656, 0.5867], ["O", 0.0289, 0.488, 0.6717], ["O", 0.154, 0.3562, 0.9638], ["O", 0.792, 0.5165, 0.92], ["Al", 0.9649, 0.8533, 0.7397], ["Ba", 0.6948, 0.0483, 0.9325], ["Ba", 0.1607, 0.6851, 0.6253], ["Ba", 0.6688, 0.1905, 0.6262], ["Al", 0.7492, 0.5732, 0.7101], ["O", 0.1963, 0.8677, 0.5887], ["Ba", 0.0567, 0.2812, 0.6408], ["O", 0.9769, 0.9609, 0.9633], ["O", 0.6802, 0.8215, 0.9629], ["Ba", 0.0968, 0.9265, 0.6759], ["O", 0.4058, 0.9979, 0.8056], ["O", 0.6688, 0.3554, 0.5856], ["Ba", 0.7168, 0.5746, 0.8264], ["O", 0.3819, 0.1738, 0.5875], ["O", 0.9945, 0.5173, 0.5861], ["Al", 0.3327, 0.4969, 0.6009], ["Al", 0.346, 0.0094, 0.6013], ["O", 0.513, 0.2055, 0.7635], ["Ba", 0.4979, 0.2039, 0.8399], ["Al", 0.4237, 0.7676, 0.7692], ["Al", 0.8227, 0.007, 0.5996], ["O", 0.1801, 0.3613, 0.588], ["O", 0.8262, 0.8, 0.9197], ["Al", 0.846, 0.6729, 0.9007], ["O", 0.1294, 0.9636, 0.7265], ["O", 0.3316, 0.1432, 0.963], ["Al", 0.8273, 0.506, 0.9531], ["O", 0.6994, 0.1925, 0.8006], ["O", 0.6038, 0.029, 0.6699], ["Ba", 0.4847, 0.8769, 0.8389], ["O", 0.0259, 0.7478, 0.898], ["O", 0.2983, 0.838, 0.6805], ["O", 0.4396, 0.1311, 0.6883], ["O", 0.3121, 0.4973, 0.6343], ["Ba", 0.6823, 0.8441, 0.7202], ["O", 0.6809, 0.3559, 0.9645], ["O", 0.4496, 0.356, 0.8094], ["Ba", 0.1009, 0.9917, 0.9189], ["Al", 0.5102, 0.3457, 0.5992], ["Ba", 0.357, 0.6412, 0.6757], ["Al", 0.8253, 0.8078, 0.9539], ["Ba", 0.1179, 0.2018, 0.7226], ["O", 0.9102, 0.5041, 0.7886], ["Al", 0.9018, 0.5287, 0.6615], ["O", 0.8363, 0.6607, 0.9663], ["O", 0.9677, 0.7019, 0.6507], ["Ba", 0.1967, 0.6933, 0.9233], ["Ba", 0.7209, 0.6565, 0.6367], ["Ba", 0.3488, 0.975, 0.7309], ["O", 0.7536, 0.4844, 0.6814], ["Al", 0.4337, 0.5131, 0.7349], ["O", 0.3387, 0.9934, 0.9198], ["O", 0.9773, 0.4875, 0.9624], ["O", 0.8594, 0.1876, 0.9672], ["O", 0.5756, 0.5368, 0.7146], ["Al", 0.5016, 0.8311, 0.5984], ["O", 0.9958, 0.3243, 0.8097], ["O", 0.3735, 0.3713, 0.7572], ["Al", 0.5416, 0.0899, 0.7834], ["O", 0.5442, 0.3718, 0.6315], ["O", 0.1919, 0.844, 0.9631], ["Ba", 0.2644, 0.4344, 0.7998]]}, "definitions": "The barrier for holes is the channel's valence edge less the insulator's, and that for electrons is the insulator's conduction edge less the channel's. By our own rule, the glass's valence edge passes over one filled level for every 20 anions, which in oxides usually puts it 0.2 to 0.7 eV under the highest, and with nitrogen can put it further. Its conduction edge passes over up to as many empty levels that are spread over fewer than ten atoms.", "run_times": ["r²SCAN and HSE06 on the channel's crystal (4 atoms): 11 s on 16 vCPUs (Intel Xeon).", "melt, quench and vibrations of the glass with PET-MAD, 6 runs (108 atoms): 2,791 to 3,076 s each on 4 vCPUs (AMD EPYC).", "r²SCAN relaxation of the glass in the DFT code, 6 runs (108 atoms): 156 to 1,293 s each on 16 vCPUs (AMD EPYC, Intel Xeon).", "levels of the glass in the DFT code, once with HSE06 and twice with dielectric-dependent PBE0, 6 runs (108 atoms): 213 to 535 s each on 16 vCPUs (AMD EPYC, Intel Xeon).", "melt and quench of the insulator on the channel with PET-MAD, 10 runs (285 atoms): 631 to 1,203 s each on 16 vCPUs (AMD EPYC, Intel Xeon).", "r²SCAN relaxation of the stack in the DFT code, 10 runs (375 atoms): 346 to 986 s each on 16 vCPUs (AMD EPYC, Intel Xeon)."]}